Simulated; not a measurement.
{"formula": "Cu2MgSiTeSe3", "space_group": "Cm", "property": "point defect", "of": {"defect": "Te vacancy"}, "method": {"name": "HSE06 supercell at one k-point, with the atoms held where r²SCAN left them after a search in PBEsol, and corrected for its size", "program": "VASP 6.6.1, with our DFT code for the band gap and the permittivities, and pydefect 0.10.1 for the correction", "known_error": "Seven anion vacancies' levels were 0.5 eV from measured ones on average."}, "notes": ["Charges from +2 to 0 were calculated, in a supercell of 48 atoms whose images lie 10.7 Å apart. There, at one mean-value k-point, away from Γ, VASP relaxed seven defect structures with PBEsol, and then, with r²SCAN, the best at each charge that the defect held. A relaxation stops, often at its first step in the second functional, once it is predicted to gain under 4 meV more in the first or 8 meV in the second, and that gain is counted. One that runs out of steps may have up to 50 meV left. The size correction (after Kumagai and Oba) uses a static permittivity of 9.5 to 10.0 by axis.", "Only the nearest neighbours are listed, so longer bonds may be left out.", "The remaining notes are on the crystal's structure and ground state.", "r²SCAN puts Cu's and Ag's filled d levels too high, so such a compound's gap is typically 0.6 to 1.1 eV too narrow, and can close."], "caution": "Some of these results are doubtful; see the notes after them.", "values": {"host_band_gap_eV": 1.78, "stable_charges": [2, 1, 0], "further_charges_may_be_stable": true, "transition_levels": [{"charges": "+2/+1", "above_valence_band_eV": 0.17, "below_conduction_band_eV": 1.61}, {"charges": "+1/0", "above_valence_band_eV": 0.35, "below_conduction_band_eV": 1.43}]}, "structure": {"cell": {"a": 8.221, "b": 8.182, "c": 6.846, "beta": 125.95}, "sites": [["Cu", "4b", 0, 0.2374, 0], ["Mg", "2a", 0.4959, 0, 0.4671], ["Si", "2a", 0.9797, 0, 0.4823], ["Te", "2a", 0.3571, 0, 0.7535], ["Se", "2a", 0.885, 0, 0.7397], ["Se", "4b", 0.3611, 0.2746, 0.2292]], "relaxed_in": "r²SCAN", "starting_structure": "a calculated one from the Open Quantum Materials Database"}, "ground_state": {"method": "r²SCAN", "program": "our DFT code", "energy_above_hull_meV_per_atom": 49, "magnetic_order": "none"}, "notes_on_the_results": {"notes": ["VASP then ran HSE06 on three of the defect's structures and on the perfect cell, with the atoms held. Those are the states that were stable in r²SCAN or might become so, and the hybrid hasn't tested any other charge. The valence-band top is the perfect cell's highest level, moved by r²SCAN's step from its k-point to the true top, and the gap of 1.8 eV is HSE06's by our DFT code. These values leave out spin–orbit coupling, which narrows the ground state's gap by 0.04 eV.", "As the Fermi level rises through the gap, the defect's charge goes from +2 to +1, then 0. (+2/+1) lies 0.17 eV above the valence-band top and 1.61 eV below the conduction-band bottom. (+1/0) lies 0.35 eV above the valence-band top and 1.43 eV below the conduction-band bottom. No negative state was found to be stable in the gap.", "Counting from the valence-band top, the study from r²SCAN's energies, in the same gap, has (+2/+1) at 0.17 eV; (+1/0) at 0.42 eV.", "At a charge of +2, one Mg atom nearby moves 1.0 Å away from the site, and then has 3 Se at 2.56 Å and 2 Cu at 2.99 to 3.08 Å. At a charge of +1, with one unpaired electron and 38% of the atoms' spin on one Si, one Mg atom nearby moves 1.1 Å away from the site, and then has 3 Se at 2.57 Å and 2 Cu at 2.95 to 3.00 Å. At a charge of 0, its nearest Si (at first 2.51 Å away) moves about 0.4 Å inwards, its 2 nearest Cu (at first 2.55 Å away) move about 0.5 Å outwards, and its nearest Mg (at first 2.79 Å away) moves about 0.65 Å inwards.", "No run was made at a negative charge, since the search stops where PBEsol shows no level of the defect's own for more electrons, so such a state isn't ruled out. That near the valence-band top, and at so high a charge, (+2/+1) may not lie in the gap at all, given the error of the correction for the cell's size. Not every starting structure settled in the search for a distortion that traps an electron at a charge of +2, so a lower state at a charge of +1 may have been missed.", "The charge +1 is stable by only 0.09 eV, which is within this method's error, so it may not be stable at all."]}, "run_times": {"this_property": ["Our DFT code, r²SCAN single point (8 atoms, 60 k-points): 10 s on 4 vCPUs (AMD EPYC).", "Our DFT code, HSE06 single point with band energies (8 atoms, 75 k-points, bands at 4 k-points): 1.7 min on 16 vCPUs (AMD EPYC).", "Our DFT code, r²SCAN single point with band energies (8 atoms, 5×5×5 k-mesh, bands at 4 k-points): 16 s on 4 vCPUs (AMD EPYC).", "Our DFT code, r²SCAN DFPT Γ-point phonons, permittivity and Born charges with their ground state (8 atoms, 128 k-points, 432-point k-mesh for the density and further k-points of its own for the field's response): 2.3 min on 16 vCPUs (AMD EPYC).", "pydefect, finite-size charge corrections, 14 runs: 2 to 5 s each on 4 vCPUs (Intel Xeon), summing to 32 s.", "Its runs, timed or not, include those on the perfect crystal, and the semilocal search for the defect's structures."]}}